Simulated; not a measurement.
{"step": "SiCl3* → SiCl2* + Cl*", "face": "Ir(111)", "about": "Part of a network of reactions for the thermal atomic layer deposition of Ir on itself. The slab was cut from the crystal at rev-vdW-DF2's lattice (a = 3.859 Å), and is 11.1 Å thick, with its lowest 67% of atoms held. In rev-vdW-DF2's tests of this slab with Cl, CO and an adatom, a finer k-mesh than the energies' moved an energy of adsorption by up to 0.02 eV (1.0%), a wider cell (where the site was the same) by 0.05 eV (2.3%), and more held layers by 0.06 eV (2.9%), where the percentages are of those energies' mean size.", "method": "Plane-wave PAW DFT in our DFT code. rev-vdW-DF2 made the structures and vibrations, from starts that learned potentials proposed, and r²SCAN+rVV10, optB88-vdW and RPBE are single points on those structures. optB88-vdW is close kin to rev-vdW-DF2, so their agreement shows little, and RPBE has no dispersion, so it binds large fragments too weakly. A star marks what is adsorbed. Each fragment is alone in its cell on a clean face, where a film that grows is crowded and rough. Energies are electronic, with no zero-point energy unless they say so. The slab is Ir96, with its lowest 64 atoms held, in a cell of 1.03 nm² by 27.5 Å, with a dipole correction. Its k-mesh is 2×2 shifted for structures and 3×3 shifted for energies, which are extrapolated from a Gaussian smearing of 0.2 eV. Each energy had a search for lower electronic states. rev-vdW-DF2's also tested for a magnet, and the other methods have spin only where it found one. Wavenumbers are with the slab held still, so by the reduced mass the stretch of a bond to one of its atoms is too low, by up to about half where that atom is much the lighter. Reactants and products are each at their lowest found, and apart, from runs that aren't among those timed here. Atoms count as bonded within 1.22 times the sum of their covalent radii plus 0.1 Å, and hollows of different stacking aren't told apart.", "search": "The learned potential PET-MAD began 18 scans and 40 guesses with the bonds half made, and refined the lowest, which it also tried at 24 other places. Another learned potential climbed from 32 copies of the lowest tops. DFT tried 3 of the lowest paths, and a lower one may exist. Moves between sites and conformers are taken to be faster than the step. One calculator jumped between all these structures, which is the likely cause of any warning on its trajectory's energy.", "known_errors": ["Against 15 barriers of small molecules on Ru, Rh, Ir and NiAl, derived from measurements (three are those of functionals that match molecular beams, one of them RPBE), the mean absolute error was 0.41 eV (46% of the mean size) in rev-vdW-DF2, 0.50 (55%) in r²SCAN+rVV10, 0.35 (39%) in optB88-vdW and 0.16 (18%) in RPBE. On average rev-vdW-DF2 put the 7 from the gas 0.56 eV (77%) too low, the 5 splittings on the surface 0.29 eV (31%) too low and the 3 recombinations 0.28 eV (22%) too high. In rev-vdW-DF2, 29 differences between them of over 0.2 eV (0.87 on average) were 58% off, and 86% had the right sign. So rev-vdW-DF2 missed our pass mark (0.2 eV and 25%, with differences under 50% off and 85% right in sign). RPBE met it. Trends between faces are barely tested. No measured case had a halogen, a precursor or a large ligand, or was on Mo or a silicide.", "A random 162 steps were searched again on PET-MAD alone, about three times as hard and from another seed. In rev-vdW-DF2 its top was over 0.1 eV lower (about 14% of a typical barrier) in 24, and that much higher in 11. Only 10 of the lower ones were converged saddles that lead to the products, and those were at most 0.5 eV lower.", "As a test of the program alone, VASP made r²SCAN+rVV10 single points on the same structures for 1099 steps of smaller fragments without spin. Its barriers differed from our DFT code's by a mean 0.004 eV (0.6% of their mean size), and by at most 0.03."], "outcome": "The top is a saddle that was converged on DFT's forces, with a negative curvature along its mode. DFT relaxations from its two sides gave the structures before and after it. Those could stop at 0.05 eV/Å, so either may be a shelf and no true minimum.", "top_above_the_reactants_eV": {"rev-vdW-DF2": 0.35, "r²SCAN+rVV10": 0.32, "optB88-vdW": 0.44, "RPBE": 0.53, "range": "0.21 eV, 51% of their mean size (0.12 eV without RPBE)"}, "reaction_energy_eV": {"rev-vdW-DF2": -0.48, "r²SCAN+rVV10": -0.62, "optB88-vdW": -0.33, "RPBE": -0.23, "range": "0.39 eV, 94% of their mean size (0.29 eV without RPBE)", "signs": "agree"}, "rates": {"about": "By transition-state theory, at kT/h over the highest in free energy of the top and the two sides, with no tunnelling, diffusion or count of equivalent paths. Where two fragments meet, a constant is per site, and is to be multiplied by both coverages. The adsorbate's atoms vibrate harmonically on a rigid slab, with imaginary modes and those under 50 cm⁻¹ raised to that, which understates the entropy of what is loosely bound.", "°C": [200, 300, 400], "forward": {"rev-vdW-DF2_zero_point_change_to_the_top_eV": -0.02, "rev-vdW-DF2_prefactor_over_the_top_at_300_°C_per_s": "1.7e+12", "log10_rate_constant_per_s": {"rev-vdW-DF2": [8.7, 9.3, 9.8], "r²SCAN+rVV10": [9.0, 9.6, 10.0], "optB88-vdW": [7.7, 8.5, 9.1], "RPBE": [6.7, 7.7, 8.4], "range": [2.3, 1.9, 1.6], "range_without_RPBE": [1.3, 1.1, 0.9]}}, "backward": {"rev-vdW-DF2_zero_point_change_to_the_top_eV": -0.01, "rev-vdW-DF2_prefactor_over_the_top_at_300_°C_per_s": "2.9e+12", "log10_rate_constant_per_s": {"rev-vdW-DF2": [3.7, 5.3, 6.3], "r²SCAN+rVV10": [2.6, 4.3, 5.5], "optB88-vdW": [4.3, 5.8, 6.8], "RPBE": [4.4, 5.8, 6.8], "range": [1.8, 1.5, 1.3], "range_without_RPBE": [1.7, 1.5, 1.3]}}}, "in_rev-vdW-DF2": {"apart": {"SiCl3*": "Si to 1 Ir; Cl to 1 Ir", "Cl*": "Cl to 3 Ir", "SiCl2*": "Cl to 1 Ir; Si to 3 Ir"}, "along_the_path": {"before": {"eV_against_the_top_on_the_structures_mesh": -0.3, "parting_Cl1–Si2_Å": 2.17, "bonded": "Cl to 1 Ir (×2); Si to 1 Ir"}, "top": {"eV_against_the_top_on_the_structures_mesh": 0.0, "parting_Cl1–Si2_Å": 2.49, "bonded": "Cl to 1 Ir (×2); Si to 3 Ir"}, "after": {"eV_against_the_top_on_the_structures_mesh": -0.61, "parting_Cl1–Si2_Å": 4.46, "bonded": "Cl to 3 Ir; Si to 3 Ir; Cl to 1 Ir"}}, "at_the_top": {"bonds_to_the_slab_Å": {"Cl1–Ir(s)": [2.43], "Si2–Ir(s)": [2.3, 2.44, 2.96], "Cl3–Ir(s)": [2.57]}, "own_bonds_Å": {"Cl1–Si2": 2.49, "Si2–Cl3": 2.17, "Si2–Cl4": 2.06}, "bader_charge_e": 0.37, "bader_charges_e": {"Cl1": -0.43, "Si2": 2.1, "Cl3": -0.6, "Cl4": -0.71}, "work_function_eV": {"clean": 5.75, "with_it": 5.58}, "d_band_centre_of_the_bonded_atoms_when_clean_eV": -2.13, "largest_move_of_a_slab_atom_Å": 0.2, "wavenumbers_cm-1": "81i 54 58 105 128 136 154 205 244 284 406 552", "structure_Å": "Cl1 0.00 0.00 2.48; Si2 -2.43 0.22 1.99; Cl3 -2.39 2.29 2.62; Cl4 -2.96 -0.85 3.66; Ir(s) -0.81 0.00 0.18; Ir(s) -2.24 2.46 0.06; Ir(s) -3.66 0.02 0.05"}}, "run_times": ["a search for a fragment's poses with the learned potential PET-MAD (100 atoms): 752 s on 16 vCPUs (Intel Xeon).", "a search for a step's saddles with the learned potential PET-MAD (100 atoms): 766 s on 16 vCPUs (AMD EPYC).", "rev-vdW-DF2 search for a saddle and its ends in our DFT code, with the learned potential PET-MAD choosing the steps (100 atoms): 1,948 s on 16 vCPUs (Intel Xeon).", "rev-vdW-DF2 relaxation of a slab in our DFT code (96 atoms): 58 s on 16 vCPUs (AMD EPYC).", "rev-vdW-DF2 single point on a slab in our DFT code, with a search for lower electronic states, 3 runs (96 to 100 atoms): 30 to 558 s each on 16 vCPUs (AMD EPYC).", "r²SCAN+rVV10 single point on a slab in our DFT code, with a search for lower electronic states, 2 runs (96 to 100 atoms): 206 to 329 s each on 16 vCPUs (AMD EPYC).", "optB88-vdW single point on a slab in our DFT code, with a search for lower electronic states, 2 runs (96 to 100 atoms): 52 to 150 s each on 16 vCPUs (AMD EPYC, Intel Xeon).", "RPBE single point on a slab in our DFT code, with a search for lower electronic states, 2 runs (96 to 100 atoms): 39 to 60 s each on 16 vCPUs (AMD EPYC).", "searches for saddles and their ends with a learned potential, and not DFT (100 atoms): 10 s on one shared H100.", "rev-vdW-DF2 force constants of an adsorbate by finite differences in our DFT code (100 atoms): 522 s on 16 vCPUs (AMD EPYC)."]}